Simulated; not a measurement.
{"what": "Modifying a surface, as before an etch: added F, on bare Mo(110)", "coverage": "6 F atoms in the cell, which is 7.2 per nm², or 1/2 for each (1×1) cell of the unreconstructed face", "series": "The coverage changes, through 1, 3, 4, 6, 9, 12, 18 and 24 in the cell.", "method": "Plane-wave PAW DFT in our DFT code, with a smooth cutoff centred on 570 eV, a shifted 4×4 mesh, a dipole correction, and Gaussian smearing of 0.2 eV, extrapolated to zero. Slabs and gases were relaxed in r²SCAN+rVV10. RPBE and rev-vdW-DF2 are single points on the r²SCAN+rVV10 structures and lattice, and of those only rev-vdW-DF2 has dispersion. The cell keeps the untreated lattice, so a modified layer can be strained. Energies have no zero-point, thermal or spin–orbit terms, and none is a barrier. Each slab's energy had a search for lower electronic states, spin-polarised ones included. Each gas is the lowest of a few shapes, in each functional's own lowest spin, which needn't be the measured ground state.", "starting_surface": "Mo₆₀, over 83.9 Å². The slab was cut from the bulk crystal, with 5 atomic layers. The lowest 2 are held at the bulk's places.", "search": "Basin hopping with short anneals, on the learned potentials PET-MAD-XS and PET-MAD-S (1.6), which have no spin, tried 10,525 structures, with the added atoms on the surface, in its bonds and beneath it. The lowest structures with other added elements were also tried here, first on a learned potential. The surface's own atoms could move, but none was added or lost. A structure didn't count if a molecule had come off, if two like added atoms had bonded, if one lay among the held atoms, or if it stood over 6 Å above the starting top. DFT calculated 16 of them and relaxed 11, with PET-MAD-S choosing the optimiser's steps. DFT ranked them without spin, apart from the few that had a search for lower states. The lowest in this cell needn't be the real surface's form, nor one that it can reach.", "known_errors": "This kind's check against measurements passed for structures, and missed for energies and levels. In r²SCAN+rVV10, 25 bond lengths of adatoms on metals, Si and Ge were off by a mean 1.3% (0.03 Å), and the commonest site was right in all 30 layers, though for I on Ni(100) the lowest structure was a rebuilt one, and not the measured overlayer. It overbound H, O, Cl and I on metals by a mean 12% of the bond to the free atom (0.41 eV in 14 cases, against a mark of 8%), and by 28% in the four with a halogen. On those 14, rev-vdW-DF2 erred by 12% and RPBE by 5%. They take the lowest calculated coverage, which can be below the measured one. In r²SCAN+rVV10, eight changes of a work function, ionisation energy or electron affinity were off by a mean 38% (0.51 eV, against a mark of 25%), and 11 of 12 measured signs were right. The largest error was 87% (2.6 eV), for O on diamond, where the search found a rebuilt layer that the real surface needn't have. Against nine measured enthalpies of reactions among main-group gases, the bare electronic energies were off by a mean 2% (0.16 eV) in r²SCAN+rVV10, 8% in RPBE, 5% in rev-vdW-DF2 and 2% in HSE06. Against four of tungsten's fluorides, which also lack spin–orbit coupling, r²SCAN+rVV10 overbound by a mean 7% (0.9 eV). Removal energies haven't been checked against measurements, and aren't etch rates. They can jump by several eV between coverages, with how well the hole heals. Of about 1,600 whose remaining atoms another calculation also reached, a fifth were over 10% lower with the rest in its lowest known form. RPBE's removal energies can be far below the others'. In one test each on Si, TiN and HfO₂, relaxing the slabs in RPBE at its own volume raised them by 1, 5 and 19% (up to 0.65 eV), which closed under a fifth of that difference. A second search, twice as hard and from another seed, ended over 0.05 eV a cell above or below the first in 3 of 78 plain overlayers, and in 33 of 76 rebuilt layers. Those 33 differed by a median 3% of the mean reaction energy (0.04 eV), and four by over 10%. On the same structures and one k-point, VASP differed from our DFT code by a mean 0.7% in both 173 reaction energies (0.01 eV) and 100 removal energies (0.03 eV). We relaxed two coverages of F on this face again in r²SCAN+rVV10, on a slab with two more free layers. That moved their mean energies from F₂ by under 1%, and their changes of the work function by at most 0.07 eV (3%).", "lowest_structure_in_r²SCAN+rVV10": "The added atoms lie on the surface, and break none of its back bonds.", "reaction_energies_eV (negative is downhill)": [{"reaction": "1/2 F₂(g) → F(surface)", "mean_from_the_starting_surface": {"r²SCAN+rVV10": -4.38, "RPBE": -3.69, "rev-vdW-DF2": -4.08}, "methods_on_its_sign": "they agree", "mean_from_4_to_6_in_the_cell": {"r²SCAN+rVV10": -4.42, "RPBE": -3.72, "rev-vdW-DF2": -4.12}}, {"reaction": "F(g) → F(surface)", "mean_from_the_starting_surface": {"r²SCAN+rVV10": -5.24, "RPBE": -4.67, "rev-vdW-DF2": -5.26}, "methods_on_its_sign": "they agree"}, {"reaction": "HF(g) → F(surface) + 1/2 H₂(g)", "mean_from_the_starting_surface": {"r²SCAN+rVV10": -1.57, "RPBE": -1.0, "rev-vdW-DF2": -1.37}, "methods_on_its_sign": "they agree"}], "taking_off_an_atom": {"about": "The energy to take one atom of the surface into the gas, alone or with ligands from within 5 Å. PET-MAD-S ranked up to 12 unlike atoms that have enough within that reach, mostly with only their own and the nearest others, and DFT relaxed what the easiest of those left behind. That had no further search, so each value is an upper bound on its reaction's energy in this cell. A lone atom was taken from a modified site. Bonds and moves are net changes, since a like atom can drop into the hole. Only these products were tried.", "from_this_surface": [{"leaves_as": "Mo(g)", "its_unpaired_electrons_in_r²SCAN+rVV10": 6, "energy_eV": {"r²SCAN+rVV10": 6.56, "RPBE": 5.91, "rev-vdW-DF2": 7.24}, "methods_on_the_sign": "they agree", "bonds_cut": {"Mo–Mo": 6, "Mo–F": 2}, "atoms_tried": 2, "largest_move_of_the_rest_Å": 0.29}, {"leaves_as": "MoF₄(g)", "its_unpaired_electrons_in_r²SCAN+rVV10": 2, "energy_eV": {"r²SCAN+rVV10": 7.93, "RPBE": 5.37, "rev-vdW-DF2": 7.36}, "methods_on_the_sign": "they agree", "bonds_cut": {"Mo–Mo": 6, "Mo–F": 10}, "its_ligands": "It had 2 of its 4 ligands, and took 2 from other atoms.", "atoms_tried": 2, "largest_move_of_the_rest_Å": 0.2}, {"leaves_as": "MoF₆(g)", "its_unpaired_electrons_in_r²SCAN+rVV10": 0, "energy_eV": {"r²SCAN+rVV10": 9.49, "RPBE": 6.3, "rev-vdW-DF2": 8.29}, "methods_on_the_sign": "they agree", "bonds_cut": {"Mo–Mo": 6, "Mo–F": 17}, "its_ligands": "It had 1 of its 6 ligands, and took 5 from other atoms.", "atoms_tried": 1, "largest_move_of_the_rest_Å": 0.28}], "from_the_starting_surface": [{"leaves_as": "Mo(g)", "its_unpaired_electrons_in_r²SCAN+rVV10": 6, "energy_eV": {"r²SCAN+rVV10": 7.62, "RPBE": 7.07, "rev-vdW-DF2": 8.24}, "methods_on_the_sign": "they agree", "bonds_cut": {"Mo–Mo": 6}, "atoms_tried": 1, "largest_move_of_the_rest_Å": 0.08}]}, "the_modified_layer": {"about": "All in r²SCAN+rVV10, as means over each group. For the surface's own atoms, two numbers are the values before and after the modification. Bonds are judged by distance. A back bond joins two of the starting surface's atoms, other than H and terminal groups, and counts as broken once it's 25% longer or another atom has gone into it. ICOHP (more negative for a stronger covalent bond, and not a bond energy) and the bond order ICOBI come from our DFT code's own, still provisional projection, and compare only between bonds of the same elements. Bader's charges are left out where their basins are in doubt. Löwdin's depend on the projection, and show only trends.", "added_atoms": [{"atoms": "6 F, bonded to 3 Mo", "height_over_those_Å": 1.43, "Bader_charge_e": -0.75, "Löwdin_charge_e": -0.51, "F–Mo": {"length_Å": 2.253, "range_Å": [2.09, 2.34], "ICOHP_eV": -1.82, "ICOBI": 0.19}}], "lowest_and_highest_added_atom_over_the_starting_top_Å": [1.49, 1.49], "mean_distance_to_the_nearest_like_added_atom_Å": {"F": 3.14}, "the_surface's_atoms": [{"atoms": "6 Mo, bonded to 1 F of the added atoms", "rise_Å": 0.0, "Bader_charge_e": [-0.07, 0.22], "change_of_Löwdin_charge_e": 0.2, "back_bonds_an_atom": {"before": 6.0, "kept": 6.0}, "kept_back_bonds": {"to": "Mo", "length_Å": [2.695, 2.7], "ICOHP_eV": [-2.27, -2.21], "ICOBI": [0.627, 0.601]}}, {"atoms": "6 Mo, bonded to 2 F of the added atoms", "rise_Å": 0.09, "Bader_charge_e": [-0.07, 0.34], "change_of_Löwdin_charge_e": 0.29, "back_bonds_an_atom": {"before": 6.0, "kept": 6.0}, "kept_back_bonds": {"to": "Mo", "length_Å": [2.695, 2.724], "ICOHP_eV": [-2.27, -2.15], "ICOBI": [0.627, 0.59]}}], "broken_back_bonds_in_the_cell": 0}, "levels_eV": {"work_function_before_and_after": {"r²SCAN+rVV10": [4.66, 4.9], "RPBE": [4.38, 4.66], "rev-vdW-DF2": [4.78, 5.07]}, "its_change": {"r²SCAN+rVV10": 0.24, "RPBE": 0.27, "rev-vdW-DF2": 0.29}}, "other_structures": {"others_that_r²SCAN+rVV10_relaxed_to_within_0.01_to_0.2_eV_a_cell": 3, "some_with_other_sites_or_bonds (which needn't be the next lowest)": [{"r²SCAN+rVV10_energy_above_this_one_eV_a_cell": 0.1, "added_atoms": "6 F bonded to 2 Mo. Broken bonds of the surface's own: 0."}]}, "structure": {"about": "Relaxed in r²SCAN+rVV10, in Cartesian Å, and without its 36 deepest atoms.", "cell": [[10.428, 0.0, 0.0], [-3.792, 8.044, 0.0], [0.0, 0.0, 28.0]], "added": ["F -1.77 7.44 12.29", "F 4.87 0.74 12.29", "F 5.81 6.10 12.29", "F 7.71 2.08 12.29", "F 0.13 3.42 12.29", "F 2.97 4.76 12.29"], "others": ["Mo -0.86 1.84 10.89", "Mo 0.08 7.21 10.89", "Mo 1.98 3.19 10.89", "Mo 6.72 0.50 10.89", "Mo -2.76 5.87 10.89", "Mo 4.82 4.53 10.89", "Mo 5.19 7.44 10.80", "Mo 7.08 3.41 10.80", "Mo 1.40 0.73 10.80", "Mo 2.34 6.09 10.80", "Mo -0.50 4.75 10.80", "Mo 4.24 2.07 10.80", "Mo 6.16 5.36 8.68", "Mo -1.42 6.70 8.68", "Mo 5.21 0.00 8.68", "Mo 8.06 1.34 8.68", "Mo 0.47 2.68 8.68", "Mo 3.32 4.02 8.68", "Mo 2.85 1.32 8.68", "Mo 3.80 6.68 8.68", "Mo 5.70 2.66 8.68", "Mo 6.65 8.02 8.68", "Mo 0.96 5.34 8.68", "Mo 8.54 4.00 8.68"]}, "run_times": ["r²SCAN+rVV10 relaxation of the starting surface in our DFT code, with other functionals' single points (60 atoms): 2,404 s on 16 vCPUs (AMD EPYC).", "r²SCAN+rVV10 relaxations of a gas in our DFT code, with other functionals' single points, 7 runs (1 to 7 atoms): 29 to 1,851 s each on 8 vCPUs (AMD EPYC).", "relaxations with the treatment undone, on the learned potential PET-MAD-S (1.6): 23 s on 32 vCPUs (Intel Xeon).", "r²SCAN+rVV10 relaxations of the surfaces that products leave behind, in our DFT code, with other functionals' single points, 2 runs (59 to 61 atoms): 1,392 to 6,817 s each on 32 vCPUs (AMD EPYC).", "basin hopping on the learned potentials PET-MAD-XS and PET-MAD-S (1.6), 2 runs (66 atoms): 564 to 1,210 s each on 16 vCPUs (AMD EPYC).", "r²SCAN+rVV10 relaxations of a coverage's candidates in our DFT code, with other functionals' single points (66 atoms): 5,245 s on 32 vCPUs (Intel Xeon).", "relaxations with a learned potential, and not DFT (66 atoms): 1 s on one shared H100."]}